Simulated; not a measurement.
{"formula": "C9H12ClN3O4", "space_group": "P-1", "property": "refractive index and optical absorption", "method": {"name": "r²SCAN+rVV10 by independent particles, moved to HSE06's gap, without excitons, local fields, phonons or spin–orbit coupling", "program": "dft", "known_error": "In our tests on three crystals of molecules or rare-gas atoms the refractive index was 6 to 9% too high, partly because their relaxed cells are denser than the measured ones."}, "notes": ["Local fields, which are strong in a molecule or a molecular ion, would lower the index most along its bonds, and can halve the birefringence, though they hardly changed a carbonate's.", "The onsets rest on HSE06's gap, which is too narrow in such crystals, and leave out excitons, which lower a real edge and so take back much of that error, or reverse it. In our two tests, that gap lay 0.3 and 0.4 eV above the measured edge of absorption.", "Coordinates of k are in the reciprocal axes of the conventional cell.", "The remaining notes are on the crystal's structure and ground state.", "In a crystal of molecules, the gap in r²SCAN+rVV10 was typically 35 to 45% narrower than by G₀W₀ in our tests."], "structure": {"cell": {"a": 5.803, "b": 7.883, "c": 11.76, "alpha": 105.04, "beta": 93.02, "gamma": 90.27}, "sites": [["C", "2i", 0.0343, 0.2856, 0.3786], ["C", "2i", 0.0374, 0.2543, 0.6123], ["C", "2i", 0.0552, 0.2373, 0.7353], ["C", "2i", 0.094, 0.9063, 0.1201], ["C", "2i", 0.1451, 0.7998, 0.5824], ["C", "2i", 0.1454, 0.8153, 0.4675], ["C", "2i", 0.2177, 0.3525, 0.4555], ["C", "2i", 0.2229, 0.3378, 0.5722], ["C", "2i", 0.2945, 0.8421, 0.0434], ["H", "2i", 0.0309, 0.2981, 0.2891], ["H", "2i", 0.07, 0.1436, 0.9265], ["H", "2i", 0.0971, 0.0499, 0.1403], ["H", "2i", 0.1123, 0.6325, 0.9265], ["H", "2i", 0.2449, 0.9084, 0.2862], ["H", "2i", 0.2625, 0.5716, 0.0338], ["H", "2i", 0.2901, 0.8834, 0.4442], ["H", "2i", 0.3062, 0.9173, 0.9782], ["H", "2i", 0.3591, 0.4186, 0.4269], ["H", "2i", 0.4042, 0.6197, 0.9244], ["H", "2i", 0.3786, 0.3814, 0.7208], ["H", "2i", 0.4575, 0.857, 0.0958], ["O", "2i", 0.2251, 0.3036, 0.8027], ["O", "2i", 0.3342, 0.8621, 0.7659], ["O", "2i", 0.4053, 0.4041, 0.642], ["O", "2i", 0.472, 0.9737, 0.6329], ["N", "2i", 0.1087, 0.8556, 0.2304], ["N", "2i", 0.2661, 0.6545, 0.9776], ["N", "2i", 0.3281, 0.8821, 0.6656], ["Cl", "2i", 0.2488, 0.3887, 0.1343]], "relaxed_in": "r²SCAN+rVV10", "starting_structure": "a measured one from the Crystallography Open Database"}, "values": {"refractive_index_at_long_wavelengths": 1.83, "electronic_permittivity": 3.35, "refractive_index_at_589_nm": 1.92, "refractive_index_at_589_nm_by_polarisation": {"at 38° from b": 1.55, "at 35° from c": 1.95, "at 45° from a": 2.2}, "birefringence_at_long_wavelengths": 0.5, "birefringence_at_589_nm": 0.647, "abbe_number": 10, "onset_of_direct_absorption_at_1_per_μm_eV": 3.39, "onset_above_band_gap_eV": 0.15, "onset_of_direct_absorption_at_10_per_μm_eV": 3.43, "direct_absorption_at_589_nm_per_μm": 0, "efficiency_of_an_ideal_solar_cell_0.5_μm_thick_by_direct_absorption_percent": 1.7}, "ground_state": {"method": "r²SCAN+rVV10", "program": "dft", "energy_above_hull_meV_per_atom": 275, "magnetic_order": "none"}, "notes_on_the_results": {"notes": ["Every transition is moved up by 0.85 eV, which makes the least direct gap 3.39 eV, as in HSE06. The band gap in HSE06 is 3.24 eV, and without phonons nothing is absorbed between the two.", "The transition across r²SCAN+rVV10's least direct gap, at the zone-boundary point k = (0.5, −0.5, 0), is weak: its Kane energy 2|p|²/m is 0.38 eV, as a mean over polarisations. The first transition at that point whose mean Kane energy is 1 eV or more lies 0.35 eV higher. But absorption is strong just above that gap, so the transition across the least direct gap doesn't describe the edge.", "The polarisations' onsets lie close together: their spread, from where one reaches 1 per μm to where all do, is 0.08 eV.", "Up to 10 eV, the mean ε₂, smoothed by 0.1 eV, has 6 peaks, of which the lowest in energy and the most prominent are 5.6 at 3.6 eV, 3.3 at 4.7 eV, 4.0 at 5.7 eV and 1.4 at 8.5 eV."]}, "run_times": {"this_property": ["HSE06 single point with band energies (58 atoms, 24 k-points, bands at 5 k-points): 43 s on 32 vCPUs (Intel Xeon).", "r²SCAN+rVV10 single point with independent-particle optics (58 atoms, 36 k-points, 18-point k-mesh for the optics, 226 bands, k·p interpolation between the k-points): 55 s on 16 vCPUs (Intel Xeon).", "r²SCAN+rVV10 single point with independent-particle optics (58 atoms, 36 k-points, 1 k-point for the optics, 79 empty bands): 33 s on 16 vCPUs (Intel Xeon).", "Together these used 46 vCPU-minutes."]}}